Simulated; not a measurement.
{"material": "amorphous SiO₂/largely crystalline HfO₂ with an oxide layer of 75% Nb and 25% Ge", "family": "dipole layers between amorphous silica and largely crystalline hafnia", "design": {"dopant": "Ge", "codopant": "Nb", "share": 75}, "added_cations_1e14_per_cm2": {"Ge": 1.81, "Nb": 5.44}, "method": "Learned potentials made this structure. NEP89 quenched the two films, and PET-MAD relaxed them, and then, with every mass set to 25 u, melted the middle of the stack at 5000 K, held it at 3200 K for 4.5 ps, cooled it to 1400 K in 9 ps and then to 100 K, and relaxed it. r²SCAN at 500 eV (PAW, Γ point, dipole correction) then relaxed it for up to 12 steps, towards 0.12 eV/Å. Atoms tagged 0 stayed where the potentials put them, and those tagged 2 moved as one body. The undoped stacks' and crystalline oxides' values were calculated beforehand in the DFT code, with the same PAW files. A threshold shift is the vacuum step of a blank, which is the same stack with a layer of HfO₂, less this stack's.", "check_against_measurements": "This method missed its check: for six elements, differences between mean shifts were 0.32 V off, where 0.25 was allowed and predicting no change gives 0.44. That supports a large change's direction, and not its size. The other quantities are unchecked. No measured shift was compared for Ge. No measured shift was compared for Nb.", "limits": "There is no silicon channel, gate metal or fixed charge, and the layer was put at the interface by hand. The potentials have no explicit long-range electrostatics. PET-MAD's energies favour large dipoles more than r²SCAN's do, so it probably exaggerates differences between layers. The slab's free faces can set its gap. The melt's height is fixed by an assumed volume for each oxide, which the added thickness mostly repeats.", "note": "This is one small glass. Its step scatters from glass to glass by 0.6 to 1.2 V, depending on the layer, so only the mean of many is a prediction. A state's shares are as the DFT code divides it among the atoms, and another division would give other shares.", "zero_of_the_shifts": "The blank only adds HfO₂ to HfO₂, which should shift nothing, yet its vacuum step lies 0.26 ± 0.05 V from that of the stack with no layer, for an unknown cause. So the zero of these shifts is unsure by about that much, and those from the blank were mostly more negative than the measured ones. This layer's mean shift is negative from the blank and positive from the stack with no layer, so the calculation doesn't show which way it moves a threshold.", "threshold_shift_of_all_cells_V": {"mean": -0.16, "standard_error": 0.061, "cells": 126, "mean_from_the_stack_with_no_layer": 0.1}, "r2SCAN": {"vacuum_step_hafnia_less_silica_eV": -1.676, "slab_gap_eV": 3.456, "highest_filled_state_shares": {"O": 0.95, "Si": 0.0, "Hf": 0.04, "Nb": 0.0, "Ge": 0.0}, "lowest_empty_state_shares": {"O": 0.31, "Si": 0.0, "Hf": 0.01, "Nb": 0.67, "Ge": 0.01}, "threshold_shift_V": 0.386, "largest_force_left_eV_per_angstrom": 0.084, "dopants": {"Ge": {"effective_coordination_number": 3.99, "oxygen_bond_angstrom": 1.749, "share_of_its_oxygens_on_Si": 0.14, "share_of_its_oxygens_on_Hf": 0.29}, "Nb": {"effective_coordination_number": 4.22, "oxygen_bond_angstrom": 1.894, "share_of_its_oxygens_on_Si": 0.05, "share_of_its_oxygens_on_Hf": 0.43}}, "Si_O_Si_bridges": 47, "oxygens_on_one_Si": 2, "O_O_bonds": 0}, "structure_from_the_learned_potentials": {"cell_angstrom": [10.5, 10.5, 30.0], "elements": "O Si O Si O O O Si Si Si Si O O O O O O O Si O O O O O O O O Si Si O O O Si Si Si Si O O O O O Si O Si Si O O Si O O O Si Si Si O O Si O O O O O O O O O O Si Si O O Si O O O Hf Hf O O O O Hf Hf O O Hf O O O Hf Hf O Hf O O O O O O Hf Hf Hf O Hf Hf O O O O O O O O O Hf Hf Hf O O O O Hf Hf O O O Hf O O Hf O Hf Hf O Hf O O O O Hf O O O O O O Nb Nb O Nb Ge O O O O Ge Nb O O O O O Nb O O O O Nb O O O", "tags": "000111001000100001110011001000101100001100001110000111111100111110111110122111221122221221111121112222111211111111122221222222111121212122122222111111111111111111111111111", "positions_angstrom": [[5.39, 8.342, 5.866], [2.246, 3.444, 5.95], [2.34, 6.485, 7.934], [2.351, 8.98, 11.562], [9.07, 5.227, 10.697], [6.151, 9.265, 12.722], [1.194, 2.421, 5.232], [0.856, 8.887, 6.449], [7.798, 4.429, 10.102], [4.861, 2.137, 6.565], [2.404, 6.354, 6.305], [0.125, 1.775, 7.558], [9.651, 9.545, 10.358], [1.341, 10.381, 6.011], [5.27, 7.155, 8.182], [6.27, 3.005, 6.577], [5.158, 4.375, 8.425], [3.221, 3.676, 9.896], [1.66, 1.368, 11.27], [5.62, 6.756, 12.516], [3.773, 2.955, 5.658], [7.704, 4.504, 8.46], [7.342, 4.244, 17.429], [3.9, 4.912, 11.994], [3.962, 6.274, 5.936], [1.108, 8.76, 8.046], [2.37, 8.089, 10.202], [6.443, 4.4, 7.429], [5.823, 9.786, 6.48], [7.312, 9.922, 5.891], [7.302, 0.321, 10.146], [1.628, 7.661, 5.71], [5.504, 5.212, 12.076], [6.886, 1.72, 10.848], [0.986, 2.712, 8.538], [5.941, 8.342, 9.037], [6.418, 5.698, 6.437], [5.719, 9.681, 8.109], [2.634, 0.07, 11.319], [0.854, 8.901, 12.238], [4.353, 1.982, 8.116], [0.433, 1.247, 6.054], [5.031, 0.62, 6.006], [8.786, 10.09, 6.444], [10.123, 9.91, 11.864], [5.188, 8.41, 10.45], [3.575, 8.45, 12.478], [1.553, 7.498, 8.948], [9.752, 8.802, 6.181], [9.444, 0.815, 5.592], [1.853, 4.984, 5.615], [2.671, 4.086, 11.359], [0.102, 5.194, 10.17], [5.129, 8.219, 12.058], [0.235, 0.92, 11.926], [2.27, 2.661, 12.06], [7.278, 10.342, 13.055], [5.457, 2.348, 10.387], [0.121, 3.906, 9.185], [8.699, 10.322, 8.059], [7.542, 8.31, 9.333], [8.863, 5.7, 15.801], [6.425, 5.037, 10.75], [0.292, 6.635, 9.469], [1.468, 1.722, 9.712], [2.088, 3.343, 7.549], [1.357, 5.015, 11.198], [8.318, 9.743, 9.482], [4.561, 3.103, 9.242], [7.968, 2.869, 10.533], [6.898, 1.287, 12.413], [5.295, 6.881, 6.58], [1.508, 7.537, 17.408], [7.754, 0.562, 24.764], [7.425, 9.312, 22.95], [4.73, 5.827, 20.651], [7.243, 0.61, 19.41], [8.588, 9.469, 18.868], [10.194, 0.567, 24.713], [4.897, 9.319, 22.754], [6.036, 0.514, 21.086], [2.146, 4.017, 19.397], [1.063, 4.062, 23.239], [2.503, 4.061, 24.765], [4.944, 7.567, 24.712], [8.899, 5.813, 24.339], [6.0, 4.016, 21.13], [7.753, 4.062, 24.768], [2.176, 2.312, 22.951], [9.863, 2.367, 20.616], [7.289, 7.6, 19.196], [7.247, 0.095, 14.655], [7.163, 3.88, 19.354], [8.768, 4.231, 20.586], [2.504, 0.562, 24.765], [2.57, 3.756, 17.342], [5.964, 2.536, 15.536], [0.754, 0.583, 21.085], [7.426, 2.314, 22.952], [3.648, 5.812, 24.34], [3.649, 9.311, 24.339], [6.313, 4.064, 23.24], [0.834, 7.489, 21.016], [9.946, 5.89, 20.567], [9.788, 9.326, 20.727], [2.176, 9.312, 22.951], [3.528, 4.057, 20.881], [8.588, 2.781, 15.121], [0.943, 2.642, 15.277], [0.779, 4.125, 21.072], [5.924, 9.323, 19.033], [6.288, 5.802, 19.349], [5.913, 2.266, 19.223], [9.851, 8.327, 16.431], [4.565, 2.264, 20.708], [1.062, 0.563, 23.24], [8.899, 2.313, 24.341], [10.194, 4.068, 24.709], [10.148, 2.32, 22.755], [8.718, 7.589, 20.8], [7.754, 7.562, 24.764], [1.063, 7.563, 23.237], [8.899, 9.312, 24.34], [2.503, 7.561, 24.763], [10.147, 9.322, 22.753], [10.147, 5.821, 22.754], [4.648, 9.307, 20.673], [0.722, 5.216, 16.154], [8.438, 2.227, 19.104], [2.123, 7.464, 19.333], [2.176, 5.811, 22.95], [1.946, 0.626, 19.4], [6.313, 7.563, 23.239], [3.459, 0.452, 20.903], [6.312, 0.562, 23.238], [0.81, 5.709, 18.997], [7.426, 5.812, 22.953], [10.194, 7.568, 24.71], [3.537, 7.644, 20.806], [3.648, 2.312, 24.341], [4.898, 2.318, 22.756], [4.943, 4.067, 24.712], [4.944, 0.564, 24.711], [4.897, 5.821, 22.755], [9.061, 6.456, 18.616], [5.801, 5.485, 15.513], [7.476, 1.45, 15.867], [2.658, 2.62, 15.985], [4.726, 8.925, 16.136], [10.029, 4.074, 15.039], [7.222, 5.74, 16.525], [9.058, 0.702, 16.778], [8.789, 9.824, 12.77], [0.626, 9.301, 19.217], [3.203, 2.202, 19.195], [5.403, 3.98, 14.758], [10.137, 9.859, 17.447], [3.346, 9.452, 18.789], [3.319, 5.817, 19.134], [10.211, 4.5, 13.408], [3.683, 3.601, 14.735], [1.212, 0.32, 17.367], [4.676, 10.101, 17.343], [6.075, 4.152, 13.158], [6.474, 0.569, 17.338], [0.728, 2.356, 19.184], [3.671, 1.046, 16.526], [10.445, 6.549, 17.163], [6.979, 7.291, 17.242], [6.046, 7.648, 21.058], [8.721, 0.541, 20.9]]}, "structure_after_r2SCAN": {"cell_angstrom": [10.5, 10.5, 30.0], "elements": "O Si O Si O O O Si Si Si Si O O O O O O O Si O O O O O O O O Si Si O O O Si Si Si Si O O O O O Si O Si Si O O Si O O O Si Si Si O O Si O O O O O O O O O O Si Si O O Si O O O Hf Hf O O O O Hf Hf O O Hf O O O Hf Hf O Hf O O O O O O Hf Hf Hf O Hf Hf O O O O O O O O O Hf Hf Hf O O O O Hf Hf O O O Hf O O Hf O Hf Hf O Hf O O O O Hf O O O O O O Nb Nb O Nb Ge O O O O Ge Nb O O O O O Nb O O O O Nb O O O", "tags": "000111001000100001110011001000101100001100001110000111111100111110111110122111221122221221111121112222111211111111122221222222111121212122122222111111111111111111111111111", "positions_angstrom": [[5.39, 8.342, 5.866], [2.246, 3.444, 5.95], [2.34, 6.485, 7.934], [2.362, 8.984, 11.559], [9.068, 5.205, 10.71], [6.17, 9.304, 12.846], [1.194, 2.421, 5.232], [0.856, 8.887, 6.449], [7.788, 4.414, 10.116], [4.861, 2.137, 6.565], [2.404, 6.354, 6.305], [0.125, 1.775, 7.558], [9.628, 9.545, 10.391], [1.341, 10.381, 6.011], [5.27, 7.155, 8.182], [6.27, 3.005, 6.577], [5.158, 4.375, 8.425], [3.239, 3.695, 9.914], [1.672, 1.367, 11.268], [5.619, 6.787, 12.534], [3.773, 2.955, 5.658], [7.704, 4.504, 8.46], [7.198, 4.417, 17.934], [3.904, 4.894, 12.048], [3.962, 6.274, 5.936], [1.108, 8.76, 8.046], [2.381, 8.081, 10.205], [6.443, 4.4, 7.429], [5.823, 9.786, 6.48], [7.312, 9.922, 5.891], [7.291, 0.308, 10.155], [1.628, 7.661, 5.71], [5.502, 5.226, 12.156], [6.884, 1.702, 10.863], [0.986, 2.712, 8.538], [5.941, 8.342, 9.037], [6.418, 5.698, 6.437], [5.719, 9.681, 8.109], [2.64, 0.067, 11.29], [0.865, 8.908, 12.242], [4.353, 1.982, 8.116], [0.433, 1.247, 6.054], [5.031, 0.62, 6.006], [8.786, 10.09, 6.444], [10.122, 9.916, 11.89], [5.248, 8.452, 10.485], [3.6, 8.491, 12.484], [1.553, 7.498, 8.948], [9.752, 8.802, 6.181], [9.444, 0.815, 5.592], [1.853, 4.984, 5.615], [2.683, 4.076, 11.383], [0.104, 5.179, 10.186], [5.168, 8.27, 12.097], [0.247, 0.922, 11.925], [2.301, 2.641, 12.071], [7.305, 10.402, 13.173], [5.456, 2.334, 10.397], [0.121, 3.906, 9.185], [8.699, 10.322, 8.059], [7.548, 8.303, 9.306], [8.98, 5.78, 16.428], [6.429, 4.986, 10.836], [0.309, 6.623, 9.492], [1.481, 1.738, 9.715], [2.088, 3.343, 7.549], [1.332, 4.966, 11.243], [8.312, 9.74, 9.485], [4.567, 3.099, 9.25], [7.967, 2.849, 10.524], [6.915, 1.302, 12.439], [5.295, 6.881, 6.58], [1.58, 7.726, 17.971], [7.815, 0.756, 25.306], [7.487, 9.506, 23.493], [4.792, 6.029, 21.197], [7.337, 0.81, 19.911], [8.695, 9.665, 19.364], [10.256, 0.76, 25.255], [4.958, 9.512, 23.297], [6.124, 0.703, 21.612], [2.232, 4.209, 19.943], [1.124, 4.255, 23.782], [2.564, 4.254, 25.308], [5.005, 7.76, 25.255], [8.96, 6.006, 24.882], [6.074, 4.183, 21.655], [7.815, 4.255, 25.31], [2.237, 2.505, 23.494], [9.934, 2.572, 21.144], [7.355, 7.771, 19.698], [7.347, 0.247, 14.772], [7.214, 4.056, 19.865], [8.832, 4.417, 21.099], [2.565, 0.754, 25.308], [2.7, 3.987, 17.891], [6.144, 2.645, 15.68], [0.812, 0.78, 21.617], [7.487, 2.507, 23.494], [3.709, 6.005, 24.883], [3.71, 9.504, 24.882], [6.374, 4.257, 23.783], [0.896, 7.664, 21.577], [10.002, 6.076, 21.114], [9.864, 9.52, 21.267], [2.237, 9.506, 23.493], [3.605, 4.249, 21.428], [8.747, 2.881, 15.73], [1.132, 2.85, 15.789], [0.842, 4.309, 21.617], [6.026, 9.552, 19.522], [6.364, 5.996, 19.927], [5.982, 2.422, 19.738], [9.919, 8.392, 16.946], [4.642, 2.448, 21.25], [1.123, 0.756, 23.782], [8.961, 2.506, 24.883], [10.256, 4.261, 25.252], [10.21, 2.513, 23.298], [8.782, 7.79, 21.314], [7.815, 7.755, 25.307], [1.124, 7.756, 23.78], [8.96, 9.505, 24.882], [2.564, 7.754, 25.306], [10.208, 9.515, 23.296], [10.208, 6.014, 23.296], [4.739, 9.519, 21.197], [0.856, 5.384, 16.674], [8.525, 2.426, 19.597], [2.179, 7.669, 19.893], [2.237, 6.004, 23.493], [2.011, 0.819, 19.931], [6.374, 7.756, 23.782], [3.526, 0.64, 21.453], [6.374, 0.755, 23.781], [0.878, 5.888, 19.55], [7.487, 6.005, 23.496], [10.256, 7.761, 25.252], [3.61, 7.864, 21.343], [3.71, 2.505, 24.884], [4.959, 2.511, 23.299], [5.005, 4.26, 25.254], [5.005, 0.757, 25.254], [4.958, 6.014, 23.298], [9.114, 6.602, 19.159], [6.137, 5.643, 15.684], [7.557, 1.478, 16.158], [2.842, 2.912, 16.484], [4.762, 9.163, 16.663], [10.152, 4.21, 15.579], [7.289, 5.881, 16.996], [9.106, 0.637, 17.074], [8.806, 9.864, 12.834], [0.72, 9.458, 19.786], [3.273, 2.393, 19.75], [5.584, 4.15, 15.001], [10.212, 9.946, 17.941], [3.446, 9.685, 19.313], [3.387, 6.021, 19.697], [10.264, 4.668, 13.951], [3.853, 3.899, 15.228], [1.244, 0.47, 17.928], [4.749, 10.348, 17.858], [6.052, 4.25, 13.326], [6.566, 0.789, 17.713], [0.798, 2.559, 19.715], [3.75, 1.308, 17.05], [10.542, 6.67, 17.711], [7.004, 7.41, 17.753], [6.12, 7.868, 21.58], [8.78, 0.736, 21.404]]}, "run_times": ["melt and quench of 2 cells with the learned potential PET-MAD, 64 runs (171 atoms): 3,231 to 6,951 s each on 4 vCPUs (AMD EPYC).", "r²SCAN relaxation, 127 runs (171 atoms): 97 to 907 s each on 16 vCPUs (AMD EPYC, Intel Xeon).", "HSE06 single point, 4 runs (171 atoms): 388 to 1,281 s each on 16 vCPUs (AMD EPYC, Intel Xeon)."]}